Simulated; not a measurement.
{"material": "amorphous SiO₂/largely crystalline HfO₂ with an oxide layer of 50% Mo and 50% Ta", "family": "dipole layers between amorphous silica and largely crystalline hafnia", "design": {"dopant": "Mo", "codopant": "Ta", "share": 50}, "added_cations_1e14_per_cm2": {"Mo": 3.63, "Ta": 3.63}, "method": "Learned potentials made this structure. NEP89 quenched the two films, and PET-MAD relaxed them, and then, with every mass set to 25 u, melted the middle of the stack at 5000 K, held it at 3200 K for 4.5 ps, cooled it to 1400 K in 9 ps and then to 100 K, and relaxed it. r²SCAN at 500 eV (PAW, Γ point, dipole correction) then relaxed it for up to 12 steps, towards 0.12 eV/Å. Atoms tagged 0 stayed where the potentials put them, and those tagged 2 moved as one body. The undoped stacks' and crystalline oxides' values were calculated beforehand in the DFT code, with the same PAW files. A threshold shift is the vacuum step of a blank, which is the same stack with a layer of HfO₂, less this stack's.", "check_against_measurements": "This method missed its check: for six elements, differences between mean shifts were 0.32 V off, where 0.25 was allowed and predicting no change gives 0.44. That supports a large change's direction, and not its size. The other quantities are unchecked. No measured shift was compared for Mo.", "limits": "There is no silicon channel, gate metal or fixed charge, and the layer was put at the interface by hand. The potentials have no explicit long-range electrostatics. PET-MAD's energies favour large dipoles more than r²SCAN's do, so it probably exaggerates differences between layers. The slab's free faces can set its gap. The melt's height is fixed by an assumed volume for each oxide, which the added thickness mostly repeats.", "note": "This is one small glass. Its step scatters from glass to glass by 0.6 to 1.2 V, depending on the layer, so only the mean of many is a prediction. A state's shares are as the DFT code divides it among the atoms, and another division would give other shares.", "zero_of_the_shifts": "The blank only adds HfO₂ to HfO₂, which should shift nothing, yet its vacuum step lies 0.26 ± 0.05 V from that of the stack with no layer, for an unknown cause. So the zero of these shifts is unsure by about that much, and those from the blank were mostly more negative than the measured ones.", "threshold_shift_of_all_cells_V": {"mean": -0.344, "standard_error": 0.074, "cells": 125, "mean_from_the_stack_with_no_layer": -0.078}, "left_out_of_the_mean_because": "the gap was under 0.2 eV", "r2SCAN": {"vacuum_step_hafnia_less_silica_eV": -2.763, "slab_gap_eV": 0.04, "highest_filled_state_shares": {"Si": 0.06, "O": 0.94, "Hf": 0.0, "Ta": 0.0, "Mo": 0.0}, "lowest_empty_state_shares": {"Si": 0.0, "O": 0.37, "Hf": 0.01, "Ta": 0.04, "Mo": 0.58}, "threshold_shift_V": 0.741, "largest_force_left_eV_per_angstrom": 0.071, "dopants": {"Mo": {"effective_coordination_number": 3.78, "oxygen_bond_angstrom": 1.788, "share_of_its_oxygens_on_Si": 0.19, "share_of_its_oxygens_on_Hf": 0.19}, "Ta": {"effective_coordination_number": 4.35, "oxygen_bond_angstrom": 1.9, "share_of_its_oxygens_on_Si": 0.13, "share_of_its_oxygens_on_Hf": 0.4}}, "Si_O_Si_bridges": 44, "oxygens_on_one_Si": 7, "O_O_bonds": 0}, "structure_from_the_learned_potentials": {"cell_angstrom": [10.5, 10.5, 30.0], "elements": "Si O Si O Si O Si Si O O O Si O Si O O O Si O O O O Si O Si O O O O Si O O O O O O Si Si Si Si Si O O O O O Si O O O O O O O O O Si O O O Si Si O O O Si O Si O O Si Si O O Hf Hf O O Hf O Hf O O O O Hf Hf O Hf O Hf O O Hf O O O O O Hf O Hf O O O O Hf O O O O Hf O O Hf O O Hf Hf O O Hf O Hf Hf O Hf O O O Hf O O O Hf O O O O O O Hf Hf O O Ta O O O O Mo O Mo O O Ta O Mo Ta Ta O O O O O O O O O O O O O Mo", "tags": "010100001111110111111101100110010010111010000111100000100001010011010010121221122121122112221112211121211111221211112211122212121221221222121222111111111111111111111111111111", "positions_angstrom": [[3.743, 9.258, 7.126], [4.361, 3.793, 10.711], [0.996, 9.025, 6.285], [6.686, 4.079, 11.535], [5.669, 6.847, 7.293], [3.729, 0.395, 7.34], [1.188, 6.043, 5.966], [9.689, 3.949, 5.734], [8.094, 9.817, 12.565], [3.944, 9.292, 11.695], [8.994, 4.705, 12.054], [8.703, 1.444, 9.161], [1.476, 7.466, 10.046], [1.341, 3.824, 10.647], [6.398, 7.084, 8.718], [7.541, 9.007, 14.964], [6.776, 3.434, 16.288], [8.944, 6.351, 12.01], [0.185, 4.463, 9.738], [9.003, 0.471, 10.403], [8.386, 7.146, 13.331], [0.844, 2.872, 11.872], [3.985, 4.706, 6.087], [8.224, 2.071, 12.35], [1.059, 1.589, 12.866], [5.349, 4.508, 5.161], [6.988, 3.467, 6.995], [8.544, 2.933, 9.932], [4.045, 1.111, 10.453], [10.188, 5.199, 8.4], [9.614, 4.097, 7.361], [10.351, 0.544, 12.651], [8.946, 6.193, 8.684], [3.477, 3.138, 6.325], [2.048, 5.134, 11.281], [4.702, 2.614, 8.407], [5.337, 4.838, 11.34], [7.583, 8.549, 13.409], [3.864, 2.563, 9.782], [4.295, 1.884, 7.022], [8.191, 3.426, 11.442], [2.595, 9.152, 5.977], [4.532, 5.652, 7.337], [8.241, 4.316, 5.029], [0.747, 9.041, 7.896], [2.285, 2.928, 9.667], [1.51, 6.657, 11.445], [8.404, 8.82, 8.916], [0.005, 6.754, 11.99], [8.18, 1.117, 5.99], [0.695, 7.567, 5.618], [9.844, 1.242, 8.0], [0.072, 10.287, 5.797], [0.232, 5.026, 5.148], [1.859, 10.055, 10.195], [2.716, 5.594, 5.562], [6.854, 4.629, 5.843], [5.634, 1.477, 6.21], [7.288, 1.22, 8.401], [4.898, 6.246, 11.749], [9.772, 1.103, 6.348], [8.883, 0.595, 11.998], [5.046, 8.304, 6.79], [3.22, 8.6, 8.52], [7.962, 6.906, 10.858], [7.954, 7.364, 9.25], [6.85, 6.189, 6.353], [1.744, 8.791, 9.159], [0.929, 5.877, 7.576], [10.278, 2.436, 5.55], [3.048, 0.057, 11.182], [7.044, 1.832, 6.905], [6.336, 10.225, 19.44], [2.97, 3.118, 22.958], [5.344, 1.543, 19.584], [1.721, 6.61, 24.545], [5.824, 4.865, 24.969], [9.333, 2.742, 16.062], [2.716, 10.081, 20.802], [0.575, 4.861, 24.971], [1.722, 3.112, 24.545], [4.116, 1.24, 21.171], [8.219, 3.112, 22.959], [9.119, 2.864, 19.199], [9.32, 4.782, 21.217], [9.633, 8.36, 23.441], [6.971, 3.113, 24.545], [1.639, 1.341, 21.159], [2.612, 3.212, 20.867], [0.577, 8.361, 24.965], [4.384, 8.364, 23.44], [5.498, 10.114, 23.155], [4.077, 4.908, 21.314], [5.259, 4.871, 19.433], [2.351, 10.293, 16.282], [0.577, 1.363, 24.968], [8.218, 6.616, 22.958], [9.322, 1.404, 21.334], [7.633, 0.997, 17.314], [5.403, 8.336, 19.49], [3.018, 4.866, 24.917], [8.036, 6.604, 20.822], [0.247, 6.609, 23.155], [6.772, 4.93, 20.905], [4.158, 8.453, 21.278], [4.157, 6.65, 19.375], [7.86, 10.169, 20.875], [3.742, 3.8, 14.977], [0.249, 3.113, 23.155], [2.968, 10.112, 22.957], [2.418, 6.287, 15.641], [9.634, 4.861, 23.442], [1.264, 10.151, 19.381], [6.863, 8.268, 20.929], [0.144, 1.308, 19.69], [9.247, 10.146, 19.434], [8.268, 1.366, 24.916], [1.72, 10.111, 24.542], [0.025, 8.547, 19.621], [1.158, 7.855, 17.994], [1.574, 8.234, 20.916], [9.634, 1.363, 23.441], [5.826, 1.363, 24.97], [6.97, 6.613, 24.544], [7.887, 3.13, 20.85], [3.019, 8.363, 24.915], [2.856, 6.653, 20.917], [3.018, 1.364, 24.91], [6.799, 1.473, 21.119], [8.265, 4.864, 24.913], [4.384, 4.864, 23.442], [1.102, 3.101, 19.577], [8.269, 8.363, 24.917], [8.218, 10.114, 22.959], [10.352, 4.639, 19.388], [5.498, 3.113, 23.156], [2.969, 6.613, 22.958], [5.827, 8.366, 24.968], [3.791, 9.645, 19.002], [0.245, 10.112, 23.155], [6.547, 3.142, 19.111], [4.386, 1.363, 23.439], [6.972, 10.113, 24.546], [5.498, 6.615, 23.154], [5.535, 8.771, 17.405], [0.696, 0.812, 16.026], [4.013, 3.246, 19.464], [5.512, 0.045, 15.817], [2.529, 7.265, 12.553], [1.094, 1.896, 14.453], [8.033, 6.547, 17.336], [8.592, 4.817, 17.865], [4.052, 5.316, 15.642], [4.736, 5.12, 17.297], [3.815, 8.718, 14.38], [0.914, 6.559, 16.747], [1.528, 5.225, 20.586], [4.25, 7.945, 12.957], [7.117, 9.794, 16.579], [4.075, 10.213, 17.06], [6.937, 6.303, 16.12], [8.107, 8.404, 17.601], [9.634, 6.694, 16.206], [6.053, 8.3, 12.942], [2.429, 0.824, 12.459], [9.788, 10.239, 15.886], [0.531, 1.55, 17.672], [4.826, 6.312, 14.412], [0.914, 5.029, 17.687], [4.41, 1.338, 17.761], [6.769, 6.566, 18.941], [9.341, 8.352, 21.328], [9.523, 6.682, 19.338], [8.068, 2.86, 17.197]]}, "structure_after_r2SCAN": {"cell_angstrom": [10.5, 10.5, 30.0], "elements": "Si O Si O Si O Si Si O O O Si O Si O O O Si O O O O Si O Si O O O O Si O O O O O O Si Si Si Si Si O O O O O Si O O O O O O O O O Si O O O Si Si O O O Si O Si O O Si Si O O Hf Hf O O Hf O Hf O O O O Hf Hf O Hf O Hf O O Hf O O O O O Hf O Hf O O O O Hf O O O O Hf O O Hf O O Hf Hf O O Hf O Hf Hf O Hf O O O Hf O O O Hf O O O O O O Hf Hf O O Ta O O O O Mo O Mo O O Ta O Mo Ta Ta O O O O O O O O O O O O O Mo", "tags": "010100001111110111111101100110010010111010000111100000100001010011010010121221122121122112221112211121211111221211112211122212121221221222121222111111111111111111111111111111", "positions_angstrom": [[3.743, 9.258, 7.126], [4.346, 3.762, 10.738], [0.996, 9.025, 6.285], [6.681, 4.175, 11.431], [5.669, 6.847, 7.293], [3.729, 0.395, 7.34], [1.188, 6.043, 5.966], [9.689, 3.949, 5.734], [7.997, 9.864, 12.46], [3.937, 9.324, 11.712], [8.973, 4.733, 12.059], [8.705, 1.468, 9.146], [1.49, 7.427, 10.02], [1.33, 3.825, 10.627], [6.398, 7.084, 8.718], [7.482, 9.142, 14.855], [6.633, 3.862, 16.105], [8.937, 6.382, 11.989], [0.176, 4.48, 9.743], [9.062, 0.531, 10.394], [8.411, 7.22, 13.308], [0.785, 2.846, 11.808], [3.985, 4.706, 6.087], [8.172, 2.118, 12.315], [0.988, 1.604, 12.832], [5.349, 4.508, 5.161], [6.988, 3.467, 6.995], [8.533, 2.964, 9.901], [3.989, 1.118, 10.464], [10.188, 5.199, 8.4], [9.614, 4.097, 7.361], [10.264, 0.557, 12.713], [8.946, 6.193, 8.684], [3.477, 3.138, 6.325], [2.03, 5.112, 11.315], [4.702, 2.614, 8.407], [5.306, 4.888, 11.246], [7.553, 8.592, 13.331], [3.846, 2.565, 9.773], [4.295, 1.884, 7.022], [8.167, 3.478, 11.398], [2.595, 9.152, 5.977], [4.532, 5.652, 7.337], [8.241, 4.316, 5.029], [0.747, 9.041, 7.896], [2.275, 2.944, 9.638], [1.503, 6.645, 11.428], [8.41, 8.837, 8.892], [0.006, 6.757, 11.982], [8.18, 1.117, 5.99], [0.695, 7.567, 5.618], [9.844, 1.242, 8.0], [0.072, 10.287, 5.797], [0.232, 5.026, 5.148], [1.832, 10.018, 10.217], [2.716, 5.594, 5.562], [6.854, 4.629, 5.843], [5.634, 1.477, 6.21], [7.288, 1.22, 8.401], [4.827, 6.309, 11.564], [9.772, 1.103, 6.348], [8.832, 0.642, 11.968], [5.046, 8.304, 6.79], [3.22, 8.6, 8.52], [7.969, 6.935, 10.841], [7.962, 7.395, 9.222], [6.85, 6.189, 6.353], [1.74, 8.77, 9.153], [0.929, 5.877, 7.576], [10.278, 2.436, 5.55], [3.004, 0.059, 11.193], [7.044, 1.832, 6.905], [6.185, 10.598, 19.361], [2.8, 3.507, 22.799], [5.211, 1.916, 19.41], [1.552, 6.999, 24.386], [5.655, 5.254, 24.809], [9.166, 3.089, 15.957], [2.584, 10.446, 20.605], [0.405, 5.25, 24.812], [1.552, 3.501, 24.386], [3.97, 1.61, 20.998], [8.05, 3.501, 22.8], [8.99, 3.232, 19.045], [9.173, 5.16, 21.068], [9.464, 8.749, 23.281], [6.802, 3.502, 24.386], [1.496, 1.716, 20.988], [2.472, 3.589, 20.695], [0.407, 8.75, 24.806], [4.214, 8.753, 23.281], [5.329, 10.503, 22.996], [3.921, 5.286, 21.156], [5.118, 5.249, 19.29], [2.235, 10.534, 16.156], [0.407, 1.752, 24.808], [8.049, 7.004, 22.799], [9.179, 1.798, 21.184], [7.432, 1.418, 17.235], [5.277, 8.711, 19.32], [2.848, 5.255, 24.758], [7.88, 6.982, 20.665], [0.078, 6.998, 22.996], [6.626, 5.304, 20.775], [3.993, 8.833, 21.124], [4.015, 7.03, 19.223], [7.71, 10.551, 20.724], [3.381, 3.877, 15.193], [0.08, 3.502, 22.995], [2.798, 10.501, 22.798], [2.332, 6.55, 15.532], [9.464, 5.25, 23.282], [1.112, 10.527, 19.214], [6.709, 8.638, 20.793], [0.007, 1.696, 19.543], [9.099, 10.554, 19.284], [8.099, 1.755, 24.757], [1.551, 10.5, 24.383], [-0.145, 8.931, 19.435], [0.967, 8.232, 17.799], [1.416, 8.596, 20.708], [9.465, 1.752, 23.282], [5.656, 1.752, 24.811], [6.8, 7.002, 24.384], [7.744, 3.514, 20.692], [2.849, 8.752, 24.756], [2.704, 7.031, 20.754], [2.848, 1.753, 24.751], [6.648, 1.876, 20.968], [8.096, 5.253, 24.754], [4.214, 5.253, 23.282], [0.973, 3.481, 19.397], [8.1, 8.752, 24.758], [8.048, 10.503, 22.8], [10.207, 5.015, 19.234], [5.328, 3.502, 22.997], [2.799, 7.002, 22.799], [5.657, 8.754, 24.808], [3.673, 10.015, 18.813], [0.076, 10.501, 22.996], [6.414, 3.53, 18.949], [4.216, 1.752, 23.28], [6.802, 10.502, 24.387], [5.328, 7.004, 22.994], [5.524, 9.191, 17.282], [0.526, 0.989, 15.953], [3.878, 3.608, 19.305], [5.534, 0.354, 15.612], [2.5, 7.289, 12.544], [0.978, 2.026, 14.404], [7.896, 6.919, 17.197], [8.436, 5.181, 17.743], [3.856, 5.444, 15.576], [4.617, 5.441, 17.207], [3.892, 8.659, 14.382], [0.776, 6.921, 16.56], [1.384, 5.591, 20.44], [4.238, 7.928, 12.903], [7.205, 10.161, 16.387], [4.066, 10.544, 16.825], [6.752, 6.703, 16.022], [8.038, 8.779, 17.535], [9.482, 7.019, 16.06], [6.047, 8.225, 12.875], [2.354, 0.81, 12.476], [9.419, 10.594, 15.942], [0.464, 1.899, 17.486], [4.7, 6.128, 14.194], [0.765, 5.429, 17.553], [4.351, 1.665, 17.556], [6.631, 6.935, 18.816], [9.188, 8.751, 21.163], [9.378, 7.047, 19.21], [7.882, 3.251, 17.058]]}, "run_times": ["melt and quench of 2 cells with the learned potential PET-MAD, 64 runs (174 atoms): 3,138 to 5,772 s each on 4 vCPUs (AMD EPYC, Intel Xeon).", "r²SCAN relaxation, 128 runs (174 atoms): 139 to 947 s each on 16 vCPUs (AMD EPYC, Intel Xeon).", "HSE06 single point, 4 runs (174 atoms): 534 to 1,585 s each on 16 vCPUs (AMD EPYC, Intel Xeon)."]}